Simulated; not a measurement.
{"material": "amorphous SiO₂/largely crystalline HfO₂ with an oxide layer of 50% Ce and 50% Dy", "family": "dipole layers between amorphous silica and largely crystalline hafnia", "design": {"dopant": "Ce", "codopant": "Dy", "share": 50}, "added_cations_1e14_per_cm2": {"Ce": 3.63, "Dy": 3.63}, "method": "Learned potentials made this structure. NEP89 quenched the two films, and PET-MAD relaxed them, and then, with every mass set to 25 u, melted the middle of the stack at 5000 K, held it at 3200 K for 4.5 ps, cooled it to 1400 K in 9 ps and then to 100 K, and relaxed it. r²SCAN in our DFT code at 500 eV (PAW, Γ point, dipole correction) then relaxed it for up to 12 steps, towards 0.12 eV/Å. Atoms tagged 0 stayed where the potentials put them, and those tagged 2 moved as one body. The undoped stacks' and crystalline oxides' values were calculated beforehand in our DFT code, with the same PAW files. A threshold shift is the vacuum step of a blank, which is the same stack with a layer of HfO₂, less this stack's. The learned potential is poor for open 4f shells, so it melted Y in place of Dy, and only the DFT relaxation tells the two apart. There Dy is trivalent, with its 4f electrons held in the core, so their levels are left out of the gap.", "check_against_measurements": "This method missed its check: for six elements, differences between mean shifts were 0.32 V off, where 0.25 was allowed and predicting no change gives 0.44. That supports a large change's direction, and not its size. The other quantities are unchecked. No measured shift was compared for Ce. Measured with Dy alone, in other stacks: about −0.25 V from a 1 nm cap, of which an unknown share reached the interface (Van Elshocht et al., Journal of Vacuum Science and Technology B 27, 209, 2009).", "limits": "There is no silicon channel, gate metal or fixed charge, and the layer was put at the interface by hand. The potentials have no explicit long-range electrostatics. PET-MAD's energies favour large dipoles more than r²SCAN's do, so it probably exaggerates differences between layers. The slab's free faces can set its gap. The melt's height is fixed by an assumed volume for each oxide, which the added thickness mostly repeats.", "note": "This is one small glass. Its step scatters from glass to glass by 0.6 to 1.2 V, depending on the layer, so only the mean of many is a prediction. A state's shares are as our DFT code divides it among the atoms, and another division would give other shares.", "caution": "Some of these results are doubtful; see the notes after them.", "zero_of_the_shifts": "The blank only adds HfO₂ to HfO₂, which should shift nothing, yet its vacuum step lies 0.26 ± 0.05 V from that of the stack with no layer, for an unknown cause. So the zero of these shifts is unsure by about that much, and those from the blank were mostly more negative than the measured ones.", "threshold_shift_of_all_cells_V": {"mean": -0.493, "standard_error": 0.064, "cells": 121, "mean_from_the_stack_with_no_layer": -0.224}, "r2SCAN": {"vacuum_step_hafnia_less_silica_eV": -0.107, "slab_gap_eV": 1.601, "highest_filled_state_shares": {"O": 0.94, "Si": 0.02, "Hf": 0.02, "Dy": 0.01, "Ce": 0.01}, "lowest_empty_state_shares": {"O": 0.04, "Si": 0.0, "Hf": 0.0, "Dy": 0.0, "Ce": 0.96}, "threshold_shift_V": -0.347, "largest_force_left_eV_per_angstrom": 0.103, "dopants": {"Ce": {"effective_coordination_number": 4.77, "oxygen_bond_angstrom": 2.216, "share_of_its_oxygens_on_Si": 0.65, "share_of_its_oxygens_on_Hf": 0.3}, "Dy": {"effective_coordination_number": 5.01, "oxygen_bond_angstrom": 2.267, "share_of_its_oxygens_on_Si": 0.56, "share_of_its_oxygens_on_Hf": 0.39}}, "Si_O_Si_bridges": 37, "oxygens_on_one_Si": 21, "O_O_bonds": 0}, "structure_from_the_learned_potentials": {"cell_angstrom": [10.5, 10.5, 30.0], "elements": "O O Si Si Si O O O Si O O Si O O Si O Si O Si Si O O O O O Si O Si O O O O Si O Si Si O O Si O O O O Si O O O O O O Si O O Si O O O O O O Si O Si O Si Si O O O Si Si O O O O O O O Hf O O Hf O Hf O Hf Hf O Hf O Hf Hf O O Hf O O O Hf O O O O O O Hf O O Hf O O Hf O O Hf O Hf O Hf O Hf Hf Hf O Hf O Hf O O O Hf O O O O O O O O O Hf O O Hf O Dy O O O O O Ce Dy Ce O Ce O O O O O O O Ce Dy Dy", "tags": "1110001110011001101110100001111000000010001001111010111100111110101110002211112111212211122112112221222112211121111121111221221112121211221111121111111111111111111111", "positions_angstrom": [[4.477, 9.077, 11.611], [0.413, 0.808, 10.074], [9.48, 7.534, 13.591], [5.177, 0.056, 7.111], [10.236, 8.836, 7.497], [8.065, 0.122, 8.81], [8.135, 2.788, 11.872], [2.208, 9.208, 9.736], [7.334, 0.623, 12.035], [1.141, 4.42, 7.89], [4.697, 5.555, 5.93], [8.807, 5.917, 18.069], [0.217, 3.94, 12.33], [2.021, 5.082, 5.526], [1.091, 3.98, 6.324], [1.914, 9.744, 12.398], [5.802, 8.482, 12.379], [6.965, 6.523, 7.074], [9.443, 0.039, 9.803], [4.755, 4.018, 9.521], [1.124, 6.35, 9.62], [5.476, 10.496, 8.674], [8.154, 6.845, 9.502], [4.266, 1.364, 6.712], [8.49, 2.088, 7.081], [3.159, 6.142, 6.056], [2.283, 10.496, 5.74], [4.984, 1.004, 9.868], [0.219, 6.635, 14.138], [8.731, 0.295, 11.211], [3.257, 4.658, 9.588], [9.384, 10.019, 6.701], [2.674, 8.983, 6.254], [4.204, 9.258, 6.832], [2.622, 1.268, 6.724], [8.585, 3.684, 6.737], [8.774, 4.814, 7.918], [2.877, 6.382, 7.643], [1.914, 0.258, 9.672], [6.706, 0.15, 6.505], [2.934, 7.616, 5.372], [1.292, 8.655, 7.086], [7.097, 0.149, 19.687], [8.154, 0.487, 7.232], [1.854, 2.555, 6.146], [6.449, 7.285, 11.49], [4.632, 2.422, 9.227], [7.046, 9.523, 12.364], [5.732, 4.053, 10.818], [9.471, 7.399, 7.304], [2.012, 2.842, 16.709], [7.084, 4.106, 6.147], [7.935, 5.236, 11.64], [9.501, 3.075, 12.919], [6.063, 1.069, 11.052], [6.295, 3.973, 13.37], [10.009, 3.853, 5.891], [5.543, 4.683, 8.294], [3.934, 0.482, 13.435], [9.701, 9.117, 13.88], [7.938, 6.742, 11.108], [0.59, 2.051, 16.419], [3.425, 10.214, 12.137], [2.164, 1.002, 8.284], [6.947, 3.983, 11.916], [2.068, 5.464, 8.707], [7.107, 1.119, 13.562], [3.401, 0.706, 10.648], [3.118, 2.12, 15.79], [8.352, 6.4, 7.936], [6.032, 5.204, 6.82], [10.206, 9.215, 9.077], [9.27, 3.268, 22.983], [1.764, 10.128, 22.364], [4.938, 7.056, 19.367], [4.784, 5.598, 21.603], [2.252, 6.832, 18.651], [9.9, 1.645, 21.146], [3.207, 8.528, 22.813], [5.819, 3.601, 15.94], [5.191, 3.833, 19.756], [0.533, 10.466, 20.65], [9.849, 8.612, 24.628], [5.782, 3.594, 21.705], [1.795, 1.533, 24.289], [2.976, 1.492, 22.626], [5.963, 10.496, 17.898], [2.206, 4.936, 20.592], [3.386, 1.299, 19.372], [4.024, 3.31, 22.779], [8.582, 1.349, 22.779], [3.405, 8.55, 19.04], [10.341, 5.956, 18.683], [6.706, 4.684, 23.524], [5.867, 10.354, 21.567], [2.337, 2.738, 18.336], [9.661, 6.962, 22.742], [7.108, 7.675, 24.554], [5.832, 6.548, 23.603], [1.812, 4.451, 16.248], [9.775, 10.103, 22.488], [1.4, 3.484, 22.49], [1.876, 8.58, 24.443], [7.442, 8.642, 20.955], [2.719, 8.058, 20.899], [0.521, 6.854, 24.203], [1.618, 6.744, 22.504], [9.834, 0.132, 18.878], [6.605, 6.709, 20.502], [7.433, 1.86, 17.608], [1.787, 4.959, 24.512], [8.427, 9.166, 19.246], [5.804, 0.147, 15.775], [4.893, 1.707, 18.1], [6.113, 3.387, 17.886], [4.303, 4.755, 17.657], [8.615, 5.172, 22.744], [1.726, 9.479, 15.604], [0.443, 3.346, 20.519], [6.838, 1.924, 21.97], [0.846, 6.697, 20.437], [2.918, 5.104, 22.804], [0.407, 3.316, 24.184], [8.018, 7.22, 14.18], [8.277, 8.471, 23.149], [9.791, 1.351, 24.471], [4.111, 5.227, 15.697], [7.328, 4.807, 20.937], [5.811, 6.231, 15.564], [7.274, 10.265, 23.147], [3.839, 5.365, 19.468], [9.811, 5.142, 24.524], [7.711, 4.717, 17.853], [5.292, 8.32, 22.366], [7.365, 6.778, 22.329], [2.121, 10.179, 19.2], [3.837, 6.695, 23.864], [4.203, 10.452, 23.051], [4.514, 1.56, 21.05], [10.121, 5.097, 21.126], [9.428, 1.603, 17.576], [1.904, 1.696, 20.788], [7.534, 9.259, 17.45], [0.583, 10.201, 24.077], [4.384, 9.165, 17.381], [4.976, 2.237, 14.419], [9.189, 6.349, 16.553], [8.01, 7.023, 19.021], [2.96, 6.866, 15.592], [4.719, 9.941, 19.766], [10.118, 1.624, 13.333], [7.506, 5.186, 15.104], [1.674, 5.029, 13.415], [0.649, 0.314, 14.592], [10.356, 8.497, 20.228], [7.576, 9.739, 14.954], [9.276, 7.408, 11.881], [3.621, 4.207, 14.072], [9.163, 0.372, 15.857], [2.359, 6.612, 12.149], [10.051, 3.042, 18.808], [8.936, 3.855, 14.253], [5.435, 8.346, 13.925], [1.222, 7.833, 11.143], [3.88, 8.986, 15.295], [0.978, 6.447, 16.617]]}, "structure_after_r2SCAN": {"cell_angstrom": [10.5, 10.5, 30.0], "elements": "O O Si Si Si O O O Si O O Si O O Si O Si O Si Si O O O O O Si O Si O O O O Si O Si Si O O Si O O O O Si O O O O O O Si O O Si O O O O O O Si O Si O Si Si O O O Si Si O O O O O O O Hf O O Hf O Hf O Hf Hf O Hf O Hf Hf O O Hf O O O Hf O O O O O O Hf O O Hf O O Hf O O Hf O Hf O Hf O Hf Hf Hf O Hf O Hf O O O Hf O O O O O O O O O Hf O O Hf O Dy O O O O O Ce Dy Ce O Ce O O O O O O O Ce Dy Dy", "tags": "1110001110011001101110100001111000000010001001111010111100111110101110002211112111212211122112112221222112211121111121111221221112121211221111121111111111111111111111", "positions_angstrom": [[4.385, 8.965, 11.464], [0.382, 0.807, 10.067], [9.331, 7.414, 13.556], [5.177, 0.056, 7.111], [10.236, 8.836, 7.497], [8.065, 0.122, 8.81], [8.053, 2.678, 11.84], [2.158, 9.191, 9.706], [7.269, 0.54, 12.002], [1.141, 4.42, 7.89], [4.697, 5.555, 5.93], [8.519, 5.698, 17.954], [0.094, 3.883, 12.247], [2.021, 5.082, 5.526], [1.091, 3.98, 6.324], [1.848, 9.665, 12.336], [5.703, 8.378, 12.251], [6.965, 6.523, 7.074], [9.424, 0.021, 9.81], [4.722, 3.994, 9.49], [1.1, 6.347, 9.594], [5.476, 10.496, 8.674], [8.135, 6.817, 9.49], [4.266, 1.364, 6.712], [8.49, 2.088, 7.081], [3.159, 6.142, 6.056], [2.283, 10.496, 5.74], [4.936, 0.993, 9.854], [0.034, 6.495, 14.135], [8.689, 0.21, 11.211], [3.239, 4.654, 9.575], [9.384, 10.019, 6.701], [2.674, 8.983, 6.254], [4.204, 9.258, 6.832], [2.622, 1.268, 6.724], [8.585, 3.684, 6.737], [8.774, 4.814, 7.918], [2.877, 6.382, 7.643], [1.876, 0.242, 9.651], [6.706, 0.15, 6.505], [2.934, 7.616, 5.372], [1.292, 8.655, 7.086], [6.782, -0.082, 19.552], [8.154, 0.487, 7.232], [1.854, 2.555, 6.146], [6.359, 7.164, 11.399], [4.571, 2.401, 9.195], [6.928, 9.434, 12.236], [5.67, 3.998, 10.791], [9.471, 7.399, 7.304], [1.755, 2.664, 16.558], [7.084, 4.106, 6.147], [7.862, 5.126, 11.597], [9.425, 2.982, 12.88], [6.005, 1.058, 11.04], [6.181, 3.837, 13.313], [10.009, 3.853, 5.891], [5.543, 4.683, 8.294], [3.898, 0.319, 13.34], [9.558, 8.993, 13.81], [7.862, 6.637, 11.075], [0.34, 1.845, 16.334], [3.363, 10.101, 12.042], [2.164, 1.002, 8.284], [6.874, 3.874, 11.88], [2.068, 5.464, 8.707], [7.025, 0.981, 13.54], [3.356, 0.67, 10.621], [2.842, 1.929, 15.616], [8.352, 6.4, 7.936], [6.032, 5.204, 6.82], [10.206, 9.215, 9.077], [8.898, 3.021, 22.832], [1.392, 9.882, 22.213], [4.585, 6.803, 19.237], [4.41, 5.352, 21.461], [1.952, 6.591, 18.476], [9.55, 1.404, 21.004], [2.835, 8.282, 22.661], [5.598, 3.448, 15.844], [4.841, 3.581, 19.623], [0.195, 10.243, 20.491], [9.477, 8.365, 24.476], [5.422, 3.355, 21.583], [1.423, 1.287, 24.138], [2.604, 1.245, 22.475], [5.656, 10.264, 17.767], [1.843, 4.7, 20.442], [3.06, 1.083, 19.212], [3.652, 3.064, 22.628], [8.209, 1.102, 22.627], [3.083, 8.317, 18.882], [10.048, 5.711, 18.554], [6.333, 4.438, 23.372], [5.494, 10.106, 21.434], [2.101, 2.588, 18.179], [9.289, 6.715, 22.59], [6.735, 7.428, 24.403], [5.46, 6.302, 23.451], [1.538, 4.252, 16.064], [9.403, 9.857, 22.336], [1.028, 3.237, 22.338], [1.504, 8.333, 24.292], [7.069, 8.386, 20.8], [2.357, 7.821, 20.734], [0.149, 6.608, 24.051], [1.246, 6.497, 22.353], [9.504, -0.092, 18.743], [6.255, 6.47, 20.351], [7.145, 1.647, 17.486], [1.415, 4.712, 24.361], [8.101, 8.935, 19.119], [5.556, -0.056, 15.659], [4.599, 1.478, 17.954], [5.826, 3.162, 17.786], [4.041, 4.55, 17.519], [8.242, 4.925, 22.592], [1.577, 9.26, 15.501], [0.08, 3.126, 20.398], [6.46, 1.679, 21.832], [0.5, 6.466, 20.3], [2.546, 4.858, 22.652], [0.035, 3.07, 24.032], [7.858, 7.084, 14.099], [7.905, 8.225, 22.998], [9.419, 1.105, 24.32], [3.943, 5.053, 15.586], [6.966, 4.562, 20.78], [5.587, 6.114, 15.467], [6.902, 10.018, 22.996], [3.483, 5.107, 19.322], [9.439, 4.896, 24.373], [7.438, 4.495, 17.713], [4.919, 8.073, 22.214], [6.991, 6.53, 22.181], [1.804, 9.956, 19.033], [3.465, 6.448, 23.713], [3.83, 10.206, 22.899], [4.143, 1.3, 20.91], [9.756, 4.866, 20.99], [9.134, 1.393, 17.458], [1.552, 1.47, 20.616], [7.264, 9.053, 17.304], [0.211, 9.955, 23.926], [4.125, 8.893, 17.238], [4.774, 2.096, 14.33], [8.902, 6.185, 16.452], [7.696, 6.788, 18.892], [2.722, 6.624, 15.405], [4.392, 9.706, 19.605], [10.056, 1.54, 13.258], [7.312, 5.042, 15.028], [1.539, 4.942, 13.383], [0.49, 0.174, 14.576], [10.018, 8.264, 20.079], [7.36, 9.572, 14.867], [9.184, 7.298, 11.849], [3.474, 4.025, 13.952], [8.968, 0.166, 15.765], [2.192, 6.591, 12.162], [9.751, 2.833, 18.662], [8.836, 3.748, 14.206], [5.312, 8.217, 13.784], [1.105, 7.82, 11.11], [3.676, 8.715, 15.16], [0.713, 6.234, 16.48]]}, "notes_on_the_results": {"known_limit": "Where our DFT code holds a lanthanide's 4f shell in the core, it uses pslibrary's PAW files with an added f projector. That projector was set by agreement with VASP, so a repeat in VASP isn't wholly independent. "}, "run_times": ["melt and quench of 2 cells with the learned potential PET-MAD, 64 runs (166 atoms): 2,069 to 6,482 s each on 4 vCPUs (AMD EPYC, Intel Xeon).", "r²SCAN relaxation in our DFT code, 128 runs (166 atoms): 449 to 12,205 s each on 16 vCPUs (AMD EPYC, Intel Xeon).", "HSE06 single point in our DFT code, 3 runs (166 atoms): 586 to 864 s each on 16 vCPUs (AMD EPYC, Intel Xeon)."]}